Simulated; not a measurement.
{"formula": "NaPt3B", "space_group": "P6/mmm", "property": "Bader charges", "method": {"name": "r²SCAN, with Bader's analysis of the density", "program": "our DFT code", "known_error": "In our tests on over 100 crystals, our DFT code's and VASP's mean charges of an element differed by 0.01 e in the median, and by about 0.3 e at most, in perchlorates, where our DFT code's match a calculation with all the electrons."}, "notes": ["A Bader charge is not an oxidation state: in a salt it's usually smaller, and in an alloy it also counts how the atoms share the space.", "Our own script averages the atoms' charges, and gives any maximum of the density on a bond between two like atoms of a non-metal or metalloid to those atoms.", "Electrons between the atoms, as in an electride, count as an atom's unless the density has a maximum there.", "The values leave out spin–orbit coupling."], "caution": "The crystal's structure or ground state is in some doubt; see the notes after the results.", "structure": {"cell": {"a": 5.56, "c": 5.523}, "sites": [["Na", "1a", 0, 0, 0], ["Na", "1b", 0, 0, 0.5], ["Pt", "6i", 0.5, 0, 0.2577], ["B", "2c", "1/3", "2/3", 0]], "relaxed_in": "r²SCAN", "starting_structure": "a calculated one from the Materials Project"}, "values": {"mean_charges_e": {"Na": 0.82, "Pt": -0.44, "B": 0.48}, "mean_basin_volumes_Å3": {"Na": 8.1, "Pt": 20.0, "B": 5.8}}, "ground_state": {"method": "r²SCAN", "program": "our DFT code", "energy_above_hull_meV_per_atom": 0, "magnetic_order": "none"}, "notes_on_the_results": {"notes": ["The remaining notes are on the crystal's structure and ground state.", "Learned potentials relaxed some other structures of this formula and put them higher, and DFT didn't calculate them, so one may still be lower."]}, "run_times": {"this_property": ["Our DFT code, r²SCAN single point with Bader charges (10 atoms, 9×9×9 k-mesh): 23 s on 4 vCPUs (AMD EPYC)."]}}